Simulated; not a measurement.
{"formula": "NbRh6Ir2", "space_group": "C2/m", "property": "plasma frequency and Fermi velocity", "method": {"name": "r²SCAN", "program": "The DFT code and BoltzTraP2 26.3.1", "known_error": "In our tests on 28 metals, its plasma frequencies missed the measured ones by 13% in the median and were mostly too high, most of all in the magnets Fe and FeSn, at 1.7 and 2.6 times the measured."}, "notes": ["BoltzTraP2 interpolated the bands from 9419 irreducible k-points. The sums over the Fermi surface are at 300 K, without spin–orbit coupling. The plasma frequency is Drude's, unscreened. All electrons are taken to have one mean free path λ, which isn't calculated. Correlations that make electrons heavier are left out."], "structure": {"cell": {"a": 8.608, "b": 3.843, "c": 8.153, "beta": 108.47}, "sites": [["Nb", "2a", 0, 0, 0], ["Rh", "4i", 0.0006, 0, 0.3293], ["Rh", "4i", 0.333, 0, 0.1118], ["Rh", "4i", 0.3362, 0, 0.4493], ["Ir", "4i", 0.3316, 0, 0.7743]], "relaxed_in": "r²SCAN", "starting_structure": "a calculated one from the Alexandria database"}, "values": {"plasma_frequency_eV": 4.5, "rms_fermi_velocity_1e5_m_per_s": 3.2, "resistivity_times_mean_free_path_1e-16_ohm_m2": 8.83, "lowest_plasma_frequency_eV": 3.94, "highest_plasma_frequency_eV": 4.96, "resistivity_times_mean_free_path_along_best_axis_1e-16_ohm_m2": 7.32, "resistivity_times_mean_free_path_along_worst_axis_1e-16_ohm_m2": 11.0}, "ground_state": {"method": "r²SCAN", "program": "dft", "energy_above_hull_meV_per_atom": 65, "magnetic_order": "none"}, "notes_on_the_results": {"notes": ["The plasma frequency is 4.96 eV along b, 4.54 at 4° from a and 3.94 at 4° from the normal to the ab plane, with a root mean square of 4.50. On their own k-mesh, these sums have 1.08 states per eV and atom at the Fermi level.", "The resistivity times λ is 7.32 × 10⁻¹⁶ Ω m² along b, 8.94 at 4° from a and 11.0 at 4° from the normal to the ab plane, with a harmonic mean of 8.83."]}, "run_times": {"this_property": ["r²SCAN single point with band energies, 21 runs (9 atoms, 400 k-points): from 10 s (bands at 320 k-points) to 52 s (bands at 874 k-points) on 16 vCPUs, summing to 6.9 min.", "BoltzTraP2, band interpolation and Boltzmann transport, 3 runs (9 atoms, 10 bands): from 4 s (164 irreducible k-points) to 8 s (1,214 irreducible k-points) on 4 vCPUs (AMD EPYC), summing to 16 s.", "BoltzTraP2, band interpolation and Boltzmann transport, 2 runs (9 atoms, 10 bands): 27 s (3,494 irreducible k-points) and 4.2 min (9,419 irreducible k-points) on 32 vCPUs (AMD EPYC).", "Together these used 4.3 vCPU-hours."]}}